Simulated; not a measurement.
{"formula": "Li2RuO3", "space_group": "C2/c", "property": "refractive index and optical absorption", "method": {"name": "r²SCAN by independent particles, moved to HSE06's gap, without excitons, local fields, phonons or spin–orbit coupling", "program": "dft", "known_error": "Our tests don't cover a spectrum that fails its checks."}, "notes": ["Coordinates of k are in the reciprocal axes of the conventional cell.", "The remaining notes are on the crystal's structure and ground state.", "r²SCAN can choose the wrong magnetic order, or give one to a crystal that really has none."], "caution": "Some of these results are doubtful; see the notes after them.", "structure": {"cell": {"a": 5.149, "b": 8.3, "c": 9.855, "beta": 99.3}, "sites": [["Li", "4c", 0.25, 0.25, 0], ["Li", "4e", 0, 0.583, 0.25], ["Li", "8f", 0.2279, 0.4163, 0.496], ["Ru", "4e", 0, 0.2306, 0.25], ["Ru", "4e", 0, 0.9341, 0.25], ["O", "8f", 0.1242, 0.0831, 0.1184], ["O", "8f", 0.1324, 0.4094, 0.1381], ["O", "8f", 0.1359, 0.2438, 0.6388]], "relaxed_in": "r²SCAN", "starting_structure": "a calculated one from the Open Quantum Materials Database"}, "values": {"refractive_index_at_589_nm": null, "onset_of_direct_absorption_at_1_per_μm_eV": null}, "ground_state": {"method": "r²SCAN", "program": "dft", "energy_above_hull_meV_per_atom": 0, "magnetic_order": "antiferromagnetic", "kind_of_order_is_decided_in_this_method": false}, "notes_on_the_results": {"notes": ["The unshifted direct gap is under 0.15 eV. The dipoles grow as one over that gap, and a shift doesn't shrink them, so the absorption near the edge can be far too high. So none of the figures in these notes is given as a value.", "Optical spectrum by independent particles, in the DFT code with r²SCAN, without excitons, local fields, phonons or spin–orbit coupling. Every transition is moved up by 1.67 eV, which makes the least direct gap 1.79 eV, as in HSE06. The band gap in HSE06 is 1.70 eV, and without phonons nothing is absorbed between the two.", "The transition across r²SCAN's least direct gap, at the zone-boundary point k = (0, 1, 0), is weak: its Kane energy 2|p|²/m is 0.11 eV, as a mean over polarisations. No transition at that point up to 3.0 eV higher has a mean Kane energy of 1 eV. But absorption is strong just above that gap, from transitions at other k-points, so this one doesn't describe the edge, which is given no Kane energy.", "Averaged over polarisations, absorption reaches 1 per μm (10⁴ cm⁻¹) at 1.79 eV, which is 0.08 eV above the band gap of 1.70 eV, and 10 per μm at 1.79 eV. At 589 nm (2.10 eV) it is 14 per μm.", "Some polarisation reaches 1 per μm at 1.79 eV, and at 2.25 eV all of them do, a spread of 0.47 eV. The first polarisation lies along b and the last nearly perpendicular to the ab plane, 90° apart.", "Up to 9 eV, the mean ε₂, smoothed by 0.1 eV, has 6 peaks, of which the lowest in energy and the most prominent are 7.0 at 1.9 eV, 14 at 2.4 eV, 12 at 4.7 eV and 9.1 at 7.8 eV.", "With the ions held, the mean permittivity is 8.37 in the static limit, for a long-wave index of 2.89 and a birefringence of 1.394. At 589 nm the mean refractive index is 3.45 (2.47 nearly perpendicular to the ab plane, 3.49 at 9° from a and 4.20 along b), with a birefringence of 1.725. That photon's energy lies above the direct gap, so the index there is the real part of a complex one, and can change fast with the wavelength. The mean index doesn't rise from 656 nm to 486, where it is 3.21 and 1.68, so it has no Abbe number.", "Sunlight (AM1.5G) offers 22.4 mA/cm² above the band gap of 1.70 eV, of which a film 500 nm thick on a mirror, with no reflection at its front, absorbs 20.0 by direct transitions. With only the radiative loss of a perfect absorber with that gap, the film's efficiency would be 25.8%.", "The shift exceeds the gap that it corrects, so the strength of the absorption near the edge is uncertain. In a magnet one shift for all transitions is crude, and those within an ion's own shell, which colour many such crystals, are missing.", "HSE06 can hold up moments and open a false gap in a compound of a 4d or 5d metal that is really a metal, as many ruthenates and molybdates are.", "The remaining notes are on the crystal's structure and ground state.", "The magnetic order is undecided, since the lowest states are too close to rank with confidence.", "Without a U, the gap in r²SCAN of a compound with moments on an open d shell can be several times too narrow.", "The ground state leaves out spin–orbit coupling, which is strong on Ru, and can change or remove the moments, and with them the order and any gap."]}, "run_times": {"this_property": ["HSE06 single point with band energies (24 atoms, 32 k-points, bands at 5 k-points, spin-polarised): 95 s on 16 vCPUs (Intel Xeon).", "r²SCAN single point with independent-particle optics (24 atoms, 196 k-points, 98-point k-mesh for the optics, 155 bands, k·p interpolation between the k-points, spin-polarised): 53 s on 16 vCPUs (AMD EPYC).", "r²SCAN single point with independent-particle optics (24 atoms, 196 k-points, 1 k-point for the optics, 47 empty bands, spin-polarised): 40 s on 16 vCPUs (AMD EPYC).", "Together these used 50 vCPU-minutes."]}}